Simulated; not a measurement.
{"formula": "C12H8P8", "space_group": "P-1", "property": "effective masses", "method": {"name": "r²SCAN+rVV10 without spin–orbit coupling or phonons, as the bare bands' conductivity masses, averaged over each edge's carriers at 300 K", "program": "The DFT code and BoltzTraP2 26.3.1"}, "notes": ["A carrier's mass is the harmonic mean over directions.", "The distance to the next band is the least at one k-point, among the states within 0.1 eV of the edge.", "Coordinates of k are in the reciprocal axes of the conventional cell.", "The remaining notes are on the crystal's structure and ground state.", "In a crystal of molecules, the gap in r²SCAN+rVV10 was typically 35 to 45% narrower than by G₀W₀ in our tests."], "caution": "Some of these results are doubtful; see the notes after them.", "values": {"electron_mass_mₑ": 1.5, "electron_masses_by_direction_mₑ": {"at 4° from c": 0.69, "at 5° from the normal to the bc plane": 2.0, "at 4° from b": 13}, "electron_density_of_states_mass_mₑ": 1.9, "effective_density_of_conduction_states_at_300_K_per_cm3": 6.8e+19, "conduction_bottom_at": "zone-boundary point k = (0.5, 0, 0.5)", "distance_to_the_next_conduction_band_eV": 0.29, "hole_mass_mₑ": 3.2, "hole_masses_by_direction_mₑ": {"at 8° from a": 1.7, "at 7° from the normal to the ab plane": 3.9, "at 5° from the normal to the ac plane": 10}, "hole_density_of_states_mass_mₑ": 5.7, "effective_density_of_valence_states_at_300_K_per_cm3": 3.4e+20, "valence_top_at": "Γ", "distance_to_the_next_valence_band_eV": 0.0}, "structure": {"cell": {"a": 7.735, "b": 9.922, "c": 10.523, "alpha": 87.45, "beta": 76.21, "gamma": 81.11}, "sites": [["C", "2i", 0.0055, 0.1797, 0.0559], ["C", "2i", 0.0391, 0.2944, 0.9786], ["C", "2i", 0.1133, 0.1326, 0.1423], ["C", "2i", 0.161, 0.519, 0.6723], ["C", "2i", 0.1795, 0.363, 0.9874], ["C", "2i", 0.1962, 0.3788, 0.6514], ["C", "2i", 0.2547, 0.2027, 0.1525], ["C", "2i", 0.2864, 0.318, 0.0746], ["C", "2i", 0.2956, 0.588, 0.6926], ["C", "2i", 0.3659, 0.3071, 0.6517], ["C", "2i", 0.467, 0.5178, 0.689], ["C", "2i", 0.4965, 0.6226, 0.3309], ["H", "2i", 0.0452, 0.6693, 0.0885], ["H", "2i", 0.0285, 0.5745, 0.6724], ["H", "2i", 0.1054, 0.8728, 0.9502], ["H", "2i", 0.0911, 0.3253, 0.6354], ["H", "2i", 0.205, 0.4523, 0.9268], ["H", "2i", 0.2692, 0.6971, 0.7086], ["H", "2i", 0.3953, 0.3722, 0.0815], ["H", "2i", 0.4271, 0.4266, 0.3003], ["P", "2i", 0.0738, 0.9799, 0.2419], ["P", "2i", 0.1653, 0.0598, 0.4043], ["P", "2i", 0.2719, 0.7163, 0.3373], ["P", "2i", 0.3024, 0.8691, 0.4764], ["P", "2i", 0.3231, 0.8381, 0.1525], ["P", "2i", 0.3929, 0.1424, 0.2685], ["P", "2i", 0.4142, 0.1228, 0.6286], ["P", "2i", 0.4541, 0.0506, 0.8257]], "relaxed_in": "r²SCAN+rVV10", "starting_structure": "a measured one from the Crystallography Open Database"}, "ground_state": {"method": "r²SCAN+rVV10", "program": "dft", "energy_above_hull_meV_per_atom": 152, "magnetic_order": "none"}, "notes_on_the_results": {"on_the_method": {"known_error": "We have no test on crystals of molecules or on bands as narrow as its holes', whose masses depend strongly on the functional, and whose real carriers often hop as small polarons."}}, "run_times": {"this_property": ["r²SCAN+rVV10 single point with band energies, 5 runs (56 atoms, 12 k-points): from 32 s (bands at 42 k-points) to 2.8 min (bands at 320 k-points) on 16 vCPUs (Intel Xeon), summing to 6.9 min.", "BoltzTraP2, band interpolation and Boltzmann transport (56 atoms, 7 bands, 567 irreducible k-points): 4 s on 4 vCPUs (AMD EPYC).", "Together these used 1.9 vCPU-hours."]}}